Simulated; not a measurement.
{"formula": "NaBaYCl6", "space_group": "P-31c", "property": "electric field gradients and quadrupole couplings", "method": {"name": "r²SCAN+rVV10", "program": "dft", "known_error": "In our tests on 74 crystals, 83 quadrupole couplings of various elements lay typically 10% from the measured ones, and within 25% four times in five, though small ones can be far off."}, "notes": ["The gradients are for atoms at rest. Vzz is the tensor's principal value of largest size. A coupling is the size of eQVzz/h, for the isotope's tabulated quadrupole moment Q (Stone, IAEA, INDC(NDS)-0833, 2021).", "The remaining notes are on the crystal's structure and ground state.", "The gap of a halide in r²SCAN+rVV10 is typically 25 to 35% too narrow, by our tests."], "structure": {"cell": {"a": 6.975, "c": 13}, "sites": [["Na", "2c", "1/3", "2/3", 0.25], ["Ba", "2b", 0, 0, 0], ["Y", "2d", "2/3", "1/3", 0.25], ["Cl", "12i", 0.0125, 0.3687, 0.6336]], "relaxed_in": "r²SCAN+rVV10", "starting_structure": "a calculated one from the Alexandria database"}, "values": {"sites": {"Na": {"Vzz_1e21_V_per_m2": 0.06, "asymmetry": 0.0, "isotope": "23Na", "quadrupole_coupling_size_MHz": 0.151, "highest_NQR_line_MHz": 0.076}, "Ba": {"Vzz_1e21_V_per_m2": 0.38, "asymmetry": 0.0, "isotope": "137Ba", "quadrupole_coupling_size_MHz": 2.15, "highest_NQR_line_MHz": 1.08}, "Y": {"Vzz_1e21_V_per_m2": 0.009, "asymmetry": 0.0}, "Cl": {"Vzz_1e21_V_per_m2": 3.78, "asymmetry": 0.64, "Vzz_axis": "at 14° to its shortest bond (to Y)", "isotope": "35Cl", "quadrupole_coupling_size_MHz": 7.46, "highest_NQR_line_MHz": 3.98}}}, "ground_state": {"method": "r²SCAN+rVV10", "program": "dft", "energy_above_hull_meV_per_atom": 49, "magnetic_order": "none"}, "notes_on_the_results": {"notes": ["By Löwdin's projections, Cl's p orbital along the axis of Vzz holds 1.79 electrons, and the two across it 1.88 each on average. These counts move charge from anions to cations, so they compare only between sites with like neighbours, and to about 0.03 electron. In our tests an imbalance of under 0.2 electron followed the gradient poorly."]}, "run_times": {"this_property": ["r²SCAN+rVV10 single point with electric field gradients (18 atoms, 75 k-points): 34 s on 4 vCPUs (Intel Xeon).", "r²SCAN+rVV10 single point (18 atoms, 75 k-points): 43 s on 4 vCPUs (Intel Xeon).", "Together these used 5.1 vCPU-minutes."]}}